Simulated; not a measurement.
{"formula": "CaNi2Ga5", "space_group": "Immm", "property": "relaxed structure and formation energy", "method": {"name": "r²SCAN", "program": "dft", "known_error": "On alloys and other crystals with few anions or none in our tests, it missed measured formation enthalpies by 0.05 eV per atom and volumes by 1.5% on average. Its competing phases and elements may have used any of our builds. Put on one zero, their energies agreed within 0.13 meV per atom in nine of ten, but about one magnetic run in fifty ended in another state."}, "notes": ["A learned potential took the relaxation's first steps, and DFT finished it. No distortion of lower symmetry was looked for, except any that an order of spins or orbitals brings, so the crystal may be unstable against one.", "The hull is built from a list of measured and predicted phases of these elements, in the same method. Most of those were relaxed by a learned potential and then loosely by DFT, which in a few left the potential's cell as it was.", "In our tests the cohesive energies of 22 transition metals missed by 0.4 eV per atom on average, and a compound carries its elements' errors in proportion.", "The states at the Fermi level are averaged over about 0.1 eV.", "A label such as Ga1 counts that element's sites, in the structure's order.", "The formation energy is relative to fcc Ca, ferromagnetic fcc Ni and α-Ga.", "Our list of phases has no other structure of this formula, so none was compared."], "structure": {"cell": {"a": 3.912, "b": 6.953, "c": 9.653}, "sites": [["Ca", "2a", 0, 0, 0], ["Ni", "4j", 0.5, 0, 0.2644], ["Ga", "2d", 0.5, 0, 0.5], ["Ga", "8l", 0, 0.1944, 0.3441]], "relaxed_in": "r²SCAN", "before_relaxation": {"source": "a calculated one from the Alexandria database", "space_group": "Immm", "cell": {"a": 3.939, "b": 7.058, "c": 9.779}, "sites": [["Ca", "2a", 0, 0, 0], ["Ni", "4j", 0.5, 0, 0.2636], ["Ga", "2d", 0.5, 0, 0.5], ["Ga", "8l", 0, 0.1953, 0.3456]]}}, "values": {"formation_energy_eV_per_atom": -0.449, "energy_above_hull_meV_per_atom": 43, "cohesive_energy_eV_per_atom": 3.65, "band_gap_eV": 0.0, "states_at_fermi_level_per_eV_per_atom": 0.26, "unenhanced_sommerfeld_coefficient_mJ_per_K2_per_mol_of_atoms": 0.62, "density_g_per_cm3": 6.4, "volume_Å3_per_atom": 16.41, "magnetic_order": "none", "dimensions_of_bonding": 3, "is_polar": false, "nearest_neighbours_Å": {"Ni–Ga": 2.27, "Ca–Ni": 3.22}, "neighbours": {"Ca": "4 Ni at 3.22 Å, 14 Ga (8 at 3.26, 2 at 3.48 and 4 at 3.59 Å) and 2 Ca at 3.91 Å", "Ni": "7 Ga (1 at 2.27, 2 at 2.37 and 4 at 2.50 Å) and 2 Ca at 3.22 Å", "Ga1": "2 Ni at 2.27 Å (180° apart), 8 Ga at 2.81 Å and 2 Ca at 3.48 Å", "Ga2": "3 Ni (1 at 2.37 and 2 at 2.50 Å), 6 Ga at 2.70 to 3.01 Å and 3 Ca (2 at 3.26 and 1 at 3.59 Å)"}, "shortest_distances_of_other_pairs_Å": {"Ni–Ni": 3.91}, "lowest_mixture_of_other_formulas": [{"formula": "Ni2Ga3", "space_group": "P-3m1", "share_of_atoms": 0.625, "formation_energy_eV_per_atom": -0.426, "structure_is_from": "the Materials Project"}, {"formula": "CaGa2", "space_group": "P6_3/mmc", "share_of_atoms": 0.375, "formation_energy_eV_per_atom": -0.601, "structure_is_from": "the Materials Project"}], "energy_above_that_mixture_meV_per_atom": 43}, "notes_on_the_results": {"notes": ["The relaxed crystal is itself among the listed phases, one from Alexandria.", "No lower state came from starting with parallel spins."]}, "run_times": {"relaxation_and_ground_state": ["The learned potential PET-OMat, first guess at the structure, which DFT may not use (8 atoms): 10 s on 4 vCPUs (AMD EPYC).", "r²SCAN single point, 5 runs (8 atoms): from 13 s (72 k-points, spin-polarised) to 18 s (675 k-points) on 4 vCPUs (AMD EPYC), summing to 71 s.", "r²SCAN relaxation, 2 runs (8 atoms): 8 s (288 k-points, 6 steps) and 11 s (675 k-points, 5 steps) on 16 vCPUs (AMD EPYC).", "r²SCAN single point with band energies (8 atoms, 320 k-points, bands at 286 k-points): 14 s on 16 vCPUs (AMD EPYC).", "Together these used 14 vCPU-minutes."]}}